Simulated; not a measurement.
{"formula": "Cs7Au5O2", "space_group": "Immm", "property": "lattice thermal conductivity", "of": {"temperature_K": 300}, "method": {"name": "the phonons' Boltzmann equation with three-phonon, four-phonon and isotope scattering, and wave-like tunnelling between branches, on forces from r²SCAN", "program": "The DFT code, phono3py 4.13 and FourPhonon 1.3, with our own scripts for the force constants", "known_error": "In our tests near 300 K, some in PBEsol, crystals that were too anharmonic for this method or had imaginary modes came out at 0.3 to 4 times the measured value."}, "notes": ["An element's sites are numbered in the order in which the structure lists them.", "Wavevectors q are in the reciprocal axes of the conventional cell.", "The values leave out spin–orbit coupling.", "The remaining notes are on the crystal's structure and ground state.", "In an intermetallic compound, boride, carbide or silicide of a transition metal, the gap in r²SCAN can be too wide as well as too narrow.", "With spin–orbit coupling a gap in r²SCAN is usually too narrow, so it needn't be nearer the real one than the gap without."], "caution": "Some of these results are doubtful; see the notes after them.", "structure": {"cell": {"a": 6.03, "b": 9.663, "c": 17.235}, "sites": [["Cs", "2a", 0, 0, 0], ["Cs", "4h", 0, 0.2093, 0.5], ["Cs", "8l", 0, 0.2801, 0.1687], ["Au", "2d", 0.5, 0, 0.5], ["Au", "4i", 0, 0, 0.3133], ["Au", "4j", 0.5, 0, 0.1467], ["O", "4g", 0, 0.2918, 0]], "relaxed_in": "r²SCAN", "starting_structure": "a measured one from the Crystallography Open Database"}, "values": {"conductivity_W_per_m_K": null}, "ground_state": {"method": "r²SCAN", "program": "dft", "energy_above_hull_meV_per_atom": 0, "magnetic_order": "none"}, "notes_on_the_results": {"notes": ["The conductivity isn't settled, since in displacements as large as thermal motion's at 300 K the cubic forces are 30.2% of the harmonic ones, and we trust force constants of the lattice at rest only up to 30%. The fitted force constants give no imaginary phonon.", "Its phonons' widths are on average 11.1% of their frequencies, where we trust this perturbation theory only up to 8%. The solution itself came to 0.24 W/(m K), as a mean over directions. That and the figures below may be far off, and count as no values. In our tests, crystals that were too anharmonic mostly came out at 0.4 to 0.9 times their measured conductivities, but CuI at 4 times. The force constants were fitted to the forces in 100 randomly displaced supercells, with Born charges found by perturbation theory with r²SCAN.", "By direction, the solution came to 0.22 W/(m K) along a, 0.34 along b and 0.16 along c.", "The heat capacity is 1.12 MJ/(m³ K). In displacements as large as classical thermal motion's, the cubic forces are 30% of the harmonic ones. The strongest bonds set that figure, which says little of a loosely held atom. Over all the modes, most of which carry little heat, the phonons' widths are on average 11.1% of their frequencies. Four-phonon collisions make 24% of the scattering of those that carry the heat.", "Half of the heat is carried by phonons below 44 cm⁻¹, and nine tenths below 510, in a spectrum that reaches 562 and whose widest gap runs from 282 to 503. Half is carried by free paths of over 1.2 nm, in modes that hold 4.8% of the heat capacity. Half is carried by phonons that are faster than 0.99 km/s, and half by those that live longer than 1.4 ps. These medians follow whichever modes still carry the heat, so more scattering can raise them. Those figures are of the mean over directions. In the worst one, half of the heat is carried by modes that hold 0.46% of the heat capacity, and the carriers' velocities have a median component that way of 0.68 km/s, and their lifetimes a median of 2.7 ps. In the best, those are 1.7%, 0.96 km/s and 1.3 ps.", "By frequency, in steps of 100 cm⁻¹ from zero, the shares of the heat are 73, 9, 7, 0, 0 and 12%. By branch, counted from the lowest at each wavevector, the first 6 carry 9, 15, 10, 2, 1 and 3%, and the other 36 together 60%.", "These are the 8 modes with the largest shares of the heat on this mesh of 462 wavevectors, each with its number of equivalent wavevectors, its frequency, speed and lifetime, and their joint share: branch 3 at q = (0, 1/7, 0), ×2, 12 cm⁻¹, 2.1 km/s, 12 ps, 2.3%; branch 3 at q = (1/11, 1/7, 0), ×4, 14 cm⁻¹, 1.8 km/s, 7.3 ps, 1.8%; branch 3 at q = (0, 0, 1/3), ×2, 12 cm⁻¹, 1.8 km/s, 7.7 ps, 1.4%; branch 2 at q = (0, 1/7, 0), ×2, 6 cm⁻¹, 1.2 km/s, 23 ps, 1.4%; branch 3 at q = (1/11, 0, 0), ×2, 10 cm⁻¹, 1.9 km/s, 9.2 ps, 1.4%; branch 2 at q = (1/11, 1/7, 0), ×4, 10 cm⁻¹, 1.2 km/s, 12 ps, 1.3%; branch 2 at q = (0, 1/7, 1/3), ×4, 9 cm⁻¹, 0.96 km/s, 16 ps, 1.3%; branch 2 at q = (0, 0, 1/3), ×2, 8 cm⁻¹, 1.2 km/s, 15 ps, 1.2%. The modes nearest Γ also stand for the longer waves that the mesh misses, so their shares, and those of the lowest frequencies, depend on the mesh. The four-phonon rates are sampled at random, so the lifetime and share of a mode that is scattered mostly that way can be far off.", "It would be 25% higher without four-phonon scattering, the same with one isotope of each element, and 2% lower by relaxation times, which treat every collision as resisting the flow. Tunnelling between modes gives 41% of it, or 0.10 W/(m K), which is left out of the shares of the heat above. Our own correction for the longest sound waves, which phono3py's mesh samples poorly, gives 5% of the conductivity. In grains of 100 nm, whose walls scatter every phonon, it is 0.24 W/(m K), or 100% as much. That includes 0.10 W/(m K) of tunnelling, which was calculated again with the walls' scattering added to the modes' widths. Of the heat in those grains, tunnelling aside, half is carried below 45 cm⁻¹ and nine tenths below 511, and the lowest three branches carry 31%. With tunnelling, the conductivity within such a grain is 0.22 W/(m K) along a, 0.34 along b and 0.16 along c. Tunnelling isn't calculated again for the mean values without four-phonon scattering and with one isotope of each element, but is held at 0.10 W/(m K).", "By the fitted force constants, the lowest optical mode at Γ is 18 cm⁻¹, moving the atoms mostly along a, with 79% of its kinetic energy on Au (56% on Au3 and 22% on Au2) and 21% on Cs (14% on Cs3); and the lowest mode of the waves that double the cell, at the zone-boundary point q = (0, 0, 1), is 11 cm⁻¹, moving the atoms mostly along a, with 71% of its kinetic energy on Au (52% on Au3 and 12% on Au2) and 28% on Cs (12% on Cs1). Under 40 cm⁻¹ the fit can be off by tens of cm⁻¹, and can hide a weak instability. A mode can be low because its atoms are heavy, so these shares needn't show which atom is held most loosely.", "At 300 K its phonons are strongly damped. Heat then also shifts their frequencies, which is left out, and can change the value by a third or more.", "A separate calculation of its harmonic spectrum, by frozen waves, found no imaginary mode at its own wavevectors."]}, "run_times": {"this_property": ["Drawing of randomly displaced supercells: 2 s on 4 vCPUs (AMD EPYC).", "r²SCAN single point, 100 runs: from 12 s (42 atoms, 6 k-points) to 70 s (70 atoms, 12 k-points) on 16 vCPUs (AMD EPYC), summing to 39 min.", "r²SCAN single point, 4 runs (42 atoms): from 25 s (3 k-points) to 33 s (4 k-points) on 4 vCPUs (AMD EPYC), summing to 1.9 min.", "r²SCAN DFPT permittivity and Born charges with their ground state (14 atoms, 48 k-points, further k-points of its own for the field's response): 59 s on 16 vCPUs (AMD EPYC).", "phono3py and FourPhonon, phonon Boltzmann transport with three-phonon scattering and randomly sampled four-phonon processes, after a fit of force constants to given forces (14 atoms, 462 three-phonon q-points): 3.8 min on 16 vCPUs (AMD EPYC).", "Together these used 12 vCPU-hours."]}}